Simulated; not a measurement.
{"formula": "CrVO4", "space_group": "C2/m", "property": "effective masses", "method": {"name": "r²SCAN+U without spin–orbit coupling or phonons, as the bare bands' conductivity masses, averaged over each edge's carriers at 300 K", "program": "The DFT code and BoltzTraP2 26.3.1"}, "notes": ["A carrier's mass is the harmonic mean over directions.", "The distance to the next band is the least at one k-point, among the states within 0.1 eV of the edge.", "The moments are held in their order, which a real crystal may have lost at 300 K. Another order, even of nearly the same energy, can halve or double a heavy mass.", "Values are capped at 50 mₑ. A heavier mass is only rough, and the interpolation's noise can make it far too light.", "These masses can depend strongly on the U, and with the same U two codes differed by a quarter in one of our tests. Real carriers in such a crystal may hop as small polarons, which are left out.", "The remaining notes are on the crystal's structure and ground state.", "A real form can lie above another if it is made at high pressure or temperature. DFT can also misrank two forms, as r²SCAN puts rutile above anatase, and hcp Co above bcc.", "In our tests on oxides, the gap in r²SCAN with a U missed measured ones by 0.5 eV on average, and was about as often too wide as too narrow.", "r²SCAN+U can choose the wrong magnetic order, or give one to a crystal that really has none."], "caution": "Some of these results are doubtful; see the notes after them.", "values": {"electron_mass_mₑ": 8.4, "electron_masses_by_direction_mₑ": {"at 12° from [10−1]": 5.4, "at 9° from [101]": 11, "along b": 13}, "electron_density_of_states_mass_mₑ": 9.1, "effective_density_of_conduction_states_at_300_K_per_cm3": 6.9e+20, "distance_to_the_next_conduction_band_of_its_spin_eV": 0.0, "hole_mass_mₑ": 12, "hole_masses_by_direction_mₑ": {"along b": 4.5, "at 2° from a": 34, "at 2° from the normal to the ab plane": "over 50"}, "hole_density_of_states_mass_mₑ": 12, "effective_density_of_valence_states_at_300_K_per_cm3": 1e+21, "distance_to_the_next_valence_band_of_its_spin_eV": 0.0}, "structure": {"cell": {"a": 9.802, "b": 8.846, "c": 6.821, "beta": 107.36}, "sites": [["Cr", "4g", 0, 0.1796, 0], ["Cr", "4i", 0.2024, 0, 0.3575], ["V", "4h", 0, 0.2514, 0.5], ["V", "4i", 0.2743, 0, 0.8986], ["O", "4i", 0.1395, 0, 0.0408], ["O", "4i", 0.2069, 0, 0.6401], ["O", "8j", 0.0456, 0.153, 0.2996], ["O", "8j", 0.1347, 0.3402, 0.0274], ["O", "8j", 0.1447, 0.3535, 0.6107]], "relaxed_in": "r²SCAN+U (U = 1 eV on Cr and 1 eV on V)", "starting_structure": "a measured one from the Crystallography Open Database"}, "ground_state": {"method": "r²SCAN+U", "program": "dft", "energy_above_hull_meV_per_atom": 12, "magnetic_order": "antiferromagnetic"}, "notes_on_the_results": {"notes": ["Holes: 4.49 mₑ along b, 33.5 at 2° from a and 170 at 2° from the normal to the ab plane, with a harmonic mean of 11.6. Their density-of-states mass, with all bands and valleys, is 11.9 mₑ. At the edge's own wavevector, the next band of its spin lies 0.07 eV lower. Among the states within 0.1 eV of the edge, that vertical distance falls to zero.", "The magnetic cell is twice as large as the crystal's primitive cell. That folds the bands, so the next band can be the same one, brought from another wavevector.", "The remaining notes are on the crystal's structure and ground state.", "The crystal lies 12 meV per atom above another structure of this formula, a measured one (COD 1537316) in space group Cmcm."], "on_the_method": {"known_error": "We have no test on magnets or on bands as narrow as its electrons' and holes', whose masses depend strongly on the functional and the U, and whose real carriers often hop as small polarons."}}, "run_times": {"this_property": ["r²SCAN+U single point with band energies, 8 runs (48 atoms, 72 k-points, spin-polarised): from 47 s (bands at 1 k-point) to 4.2 min (bands at 160 k-points) on 16 vCPUs (AMD EPYC), summing to 21 min.", "BoltzTraP2, band interpolation and Boltzmann transport (48 atoms, 40 bands, 431 irreducible k-points): 11 s on 4 vCPUs (AMD EPYC).", "Together these used 5.5 vCPU-hours."]}}